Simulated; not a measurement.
{"title": "A matched pair for the selective deposition of Ir: Ir(MeCp)(chd), with aniline as the inhibitor, on Cu(111) and on SiOCH", "precursor": "Ir(MeCp)(chd) [(1,3-cyclohexadiene)(methylcyclopentadienyl)iridium]", "inhibitor": "aniline", "co-reactant": "H₂ [hydrogen]", "series": ["Selective deposition: each precursor, after aniline, on two surfaces. The first is bare Cu(111), and the second is methylated amorphous SiO₂ (a model of SiOCH), with 2.8 Si–CH₃ and 1.4 OH per nm²"], "method": "Plane-wave PAW DFT, on periodic slabs. Learned potentials quenched any glass and proposed the poses and paths, and r²SCAN+rVV10 refined the lowest, so it gives the structures, bond lengths and charges. The other functionals' energies are single points on those structures, with hybrids only where the slab has a gap. A lower pose or path may exist, and only a few sorts of first reaction were searched. On a layer those were up to three sorts at what is left of the surface, and one attack on the inhibitor.", "known_errors": "Such calculations failed our test of whether they predict a measured selectivity. A kinetic rule, which we fixed beforehand, turned their energies into a call of growth on one surface, on the other, or with no selectivity. It was right for 22 of 50 published cases (44%), where always saying “no selectivity” is right for 25. Of the 25 selective cases it got 6 and had 3 backwards, and it called 9 of the other 25 selective. Where all the functionals agreed it was right for 19 of 38. On 24 further cases it got 11, as does that same guess. This tests the slabs, the energies and that rule together, and says nothing of any one energy's accuracy. The simpler comparisons of rates that are given here weren't tested themselves, and neither they nor the methods' agreement should be read as a forecast of whether or where a film grows. Each surface is one small, ideal patch, which is taken to stay as it is. A rate is that of the most reactive site that was found, however scarce, so a face with few such sites can seem as reactive as one with many. Steps, grain boundaries, dirt, later reactions, the precursor's decomposition in the gas and the growth of nuclei are left out, so a ratio of first steps' rates isn't a film's selectivity. This method's transition states missed our check against measurements: r²SCAN+rVV10 put 18 of 19, mostly of small molecules on silicon and metals, lower against the gas than experiments do, and was off by 0.38 eV on average (76% of their mean size, or 3.7 decades in a rate at 250 °C), and rev-vdW-DF2 by 0.30 eV (59%). A second check judged r²SCAN+rVV10's mean errors by pass marks that we fixed beforehand. Its measurements are mostly of small molecules, and its desorptions mostly of weakly bound ones, near 200 K. The 55 free-energy barriers to desorption from metals were 22% off, mostly too high, which passes, but is no better than guessing one value for all (rev-vdW-DF2 was 30% off, mostly too low, and misses). Without Au and Ag r²SCAN+rVV10's error is 32%, which would miss. The 31 on bare oxides and graphite were 18% off, which passes (rev-vdW-DF2 was 29% off, and misses). The 20 prefactors of desorption were 1.5 decades off, mostly too high, which only just passes, but is no better than guessing one value for all. The 16 free-energy barriers to a first reaction on metals were 26% off, mostly too low, which misses (rev-vdW-DF2 was 26% off, mostly too low, and misses). The 14 free-energy barriers to a layer's decomposition on metals were 51% off, mostly too high, which misses, and is no better than guessing one value for all (rev-vdW-DF2 was 50% off, and misses). The worst was four times too high, in a perfect layer that left its fragments no free site, and 3 more layers gave no value. The 10 chances that a precursor reacts at a collision were 4.2 decades off, too high in 8, which misses, and is no better than guessing one value for all (rev-vdW-DF2 was 4.0 decades off, too high in 8, and misses). About half of those references are our estimates from the dose that saturates a face, whereas the calculation is for its best site. The 12 chances that H₂ or CH₄ reacts at a collision with a metal were 1.6 decades off, too high in 12, which passes (rev-vdW-DF2 was 1.0 decades off, too high in 10, and passes). The 43 full layers' densities were 27% off, which misses. On metals the outcome was right for 42 of 43 molecules that react on heating, and 18 of 27 that leave whole, which misses. Another 5 of its slowest cases hadn't ended. No rate was checked for a precursor of Mo, Ru or Hf, on a native oxide, or for any precursor on a layer. The SiOCH slab may not be in its lowest form. ", "definitions": "Energies are electronic ones, in eV, with no zero-point term. A binding energy, a top and a reaction energy count from the surface and the molecule apart, and are negative where they lie lower. A reaction's top is its highest saddle, or what stands in for one, and its products may lie higher still. Its barrier is that top above the whole molecule's bound state, as it's given. No barrier was searched between that state and the gas or a path's start, so the desorption barrier is taken as the binding's size. A reaction's values are those of the site where its path was followed, and its product may lie lower at another. A table of the fastest reaction's rates takes each method's own fastest at each temperature. But on a layer each reaction's way in from the gas was followed too, and gives the top where it's the harder step. A layer's loss counts from the intact layer, with any co-reactant apart. It's that of one of the better-held molecules, so a weaker one may go sooner, and the last ones later. A method that has no value for it is given r²SCAN+rVV10's in the fates. Those and the uptakes are a freshly dosed layer's, before any co-reactant. A star marks what is bound to the surface, and ·H a molecule or ligand that has taken up a hydrogen.", "rates": {"about": "Rates are by transition-state theory, from each named method's energies on r²SCAN+rVV10's structures, with a value for each temperature. The spread is the range of the methods' logarithms. rev-vdW-DF2 and optB88-vdW are close kin, so their agreement shows little. Gases are ideal, with their translation, rigid rotation, symmetry number and spin. Calculated vibrations are r²SCAN+rVV10's harmonic ones, of the whole molecule and of the surface's light atoms that it engages. A small imaginary one counts as real, and any under 50 cm⁻¹ is raised to that. Estimated vibrations come from a rule of ours, which turns a gas's rigid motions into soft vibrations and is fitted to calculated ones, so their prefactors are only typical ones. On 919 calculated states, most of them outside that fit, it misses the free energy's thermal part by 12% on average (about 13-fold in a rate at 280 °C), and by far more with bulky ligands, so it's shifted to match a like calculated state where there is one. For a bulky precursor that is bonded or reacting on an insulator's layer, that shift instead comes from fits of ours to how tightly its structure is held, made on about 4,000 calculated states. With each face left out in turn, they miss those states' thermal part by 5% on average (about threefold in a rate at 250 °C). They're less sure in the most crowded states, and at a top that is no saddle. On a conductor's layer the same fits are used, and are less sure, since they were made on insulators. They're corrected there by half of their mean miss on the clean face, for that precursor or else for others. Every site is taken to cover 0.2 nm², to match the calculated one, to ignore its neighbours and to trap each molecule that strikes it while it's empty. Desorption follows from that by detailed balance. “At once” marks a constant over kT/h, about 10¹³ s⁻¹, where this theory fails and no spread is given. A reaction's rate is how fast an unreacted site is converted for good, if that were its only reaction. A product can fall back until its by-product leaves, or until a further step uses it up, which is assumed to take a second. Only the time that a site spends unreacted is counted, so a rate can exceed that step's. A layer's group that leaves as a molecule counts as lost only once it's in the gas. An H atom that splits off an arriving molecule on a metal is assumed not to return. The rate includes the wait for a molecule, so it can't exceed the collisions, and methods that all reach that limit may still differ on the barrier. Tunnelling, other conformers and a weakly bound molecule's free gliding are left out, so the spread isn't the whole error. These are single steps on an ideal face, and not rates of growth.", "celsius": [150, 250, 350], "pressures_Pa": {"precursor": 10, "inhibitor": 100, "co-reactant": 100}}, "surfaces": {"Cu(111)": {"is": "bare Cu(111)", "work_function_eV": {"r²SCAN+rVV10": 4.93}}, "SiOCH": {"is": "methylated amorphous SiO₂ (a model of SiOCH), with 2.8 Si–CH₃ and 1.4 OH per nm²", "note": "This is one patch of 1.5 nm² of one glass, whose sites differ from each other and from other patches'. It has strained small rings, and hollows about 5 Å deep. Its methyls are all on top, where a real low-k film also has them inside, and often pores.", "slab's_band_edges_from_the_vacuum_eV": {"r²SCAN+rVV10": {"highest_filled": -7.73, "lowest_empty": -1.43}, "HSE06-D3(BJ)": {"highest_filled": -8.57, "lowest_empty": -1.24}}}}, "precursor_on_the_clean_surfaces": {"Cu(111)": {"cell": "0.88 nm², 64 atoms before the gas, 4×4 k-points and 570 eV", "whole_molecule": {"shortest_distances_Å": {"its C to the face's Cu": 2.74}, "bader_charge_of_the_bound_molecule_e": 0.03, "binding_energy_eV": {"r²SCAN+rVV10": -0.92, "rev-vdW-DF2": -0.67, "optB88-vdW": -0.82, "spread": "0.25 eV (27%)"}, "vibrations": "calculated", "desorption": {"log10_prefactor_per_second_at_250_C": 17.2, "log10_rate_constant_per_second": {"r²SCAN+rVV10": [7.3, 9.2, 10.5], "rev-vdW-DF2": [10.3, 11.7, 12.6], "optB88-vdW": [8.5, 10.2, 11.3], "spread": [3.0, 2.5, 2.1]}}}, "fastest_reaction_by_r²SCAN+rVV10_at_250_C": {"equation": "Ir(MeCp)(chd) → Ir(chd)* + MeCp*", "doubts": ["Some of these results are doubtful; see the notes after them."], "sort": "scission of its Ir–MeCp bond", "lengths_at_its_top_Å": {"Ir–C, parting": 2.44}, "bader_charge_of_the_gas's_atoms_at_its_end_e": -0.49, "reaction_energy_eV": {"r²SCAN+rVV10": -1.58, "rev-vdW-DF2": -0.97, "optB88-vdW": -1.16, "spread": "0.61 eV (39%)"}, "vibrations": "calculated", "log10_prefactor_per_second_at_250_C": 12.7, "notes_on_the_results": {"doubts": ["Its reaction energy is that of a lower form of the product, to which no way was calculated."]}}, "other_reactions": [{"equation": "Ir(MeCp)(chd) → Ir(MeCp)* + chd*", "r²SCAN+rVV10": {"reaction_energy_eV": -1.0}, "notes_on_the_results": {"doubts": ["At 250 °C its product mostly falls back."]}}, {"equation": "Ir(MeCp)(chd) → C₁₂H₁₄Ir* + H*, by C–H scission", "doubts": ["Some of these results are doubtful; see the notes after them."], "r²SCAN+rVV10": {"reaction_energy_eV": -0.84}, "notes_on_the_results": {"doubts": ["Its reaction energy is that of a lower form of the product, to which no way was calculated."]}}]}}, "inhibitor_on_the_clean_surfaces": {"Cu(111)": {"cell": "0.88 nm², 64 atoms before the gas, 4×4 k-points and 510 eV", "whole_molecule": {"shortest_distances_Å": {"its N to the face's Cu": 2.21}, "bader_charge_of_the_bound_molecule_e": 0.06, "binding_energy_eV": {"r²SCAN+rVV10": -1.18, "rev-vdW-DF2": -0.86, "optB88-vdW": -0.96, "spread": "0.32 eV (27%)"}, "vibrations": "calculated", "desorption": {"log10_prefactor_per_second_at_250_C": 17.2, "log10_rate_constant_per_second": {"r²SCAN+rVV10": [4.3, 6.8, 8.4], "rev-vdW-DF2": [8.1, 9.8, 11.0], "optB88-vdW": [6.9, 8.9, 10.2], "spread": [3.8, 3.0, 2.6]}}}, "fastest_reaction_by_r²SCAN+rVV10_at_250_C": {"equation": "aniline → NHPh* + H*, by N–H scission", "doubts": ["Some of these results are doubtful; see the notes after them."], "sort": "scission of its N–H bond", "lengths_at_its_top_Å": {"N–H, parting": 1.62}, "bader_charge_of_the_gas's_atoms_at_its_end_e": -0.78, "vibrations": "calculated", "log10_prefactor_per_second_at_250_C": 12.5, "notes_on_the_results": {"doubts": ["By r²SCAN+rVV10 at 250 °C its H could return within a second, so its rate holds only if that H is carried off.", "Its reaction energy is that of a lower form of the product, to which no way was calculated."]}}, "other_reactions": [{"equation": "aniline → C₆H₆N* + H*, by C–H scission"}]}, "SiOCH": {"cell": "1.45 nm², 109 atoms before the gas, 1×1 k-points and 540 eV", "whole_molecule": {"shortest_distances_Å": {"its N to the face's H": 1.87, "its H to the face's O": 2.24}, "bader_charge_of_the_bound_molecule_e": 0.06, "binding_energy_eV": {"r²SCAN+rVV10": -0.93, "rev-vdW-DF2": -0.91, "optB88-vdW": -1.13, "HSE06-D3(BJ)": -1.05, "ωB97M-V": -0.98, "spread": "0.22 eV (24%)"}, "vibrations": "calculated", "desorption": {"log10_prefactor_per_second_at_250_C": 17.6, "log10_rate_constant_per_second": {"r²SCAN+rVV10": [7.8, 9.7, 10.9], "rev-vdW-DF2": [8.1, 9.9, 11.1], "optB88-vdW": [5.4, 7.8, 9.3], "HSE06-D3(BJ)": [6.3, 8.5, 9.9], "ωB97M-V": [7.2, 9.2, 10.5], "spread": [2.7, 2.1, 1.8]}}}, "fastest_reaction_by_r²SCAN+rVV10_at_250_C": {"equation": "aniline → NHPh* + H*, by N–H scission, opening one of the face's Si–O bonds", "doubts": ["Some of these results are doubtful; see the notes after them."], "sort": "scission of its N–H bond", "lengths_at_its_top_Å": {"N–H, parting": 1.48, "O–Si, parting": 1.95, "H–O, forming": 1.08, "N–Si, forming": 1.84}, "bader_charge_of_the_gas's_atoms_at_its_end_e": -0.11, "vibrations": "calculated", "log10_prefactor_per_second_at_250_C": 12.2, "notes_on_the_results": {"doubts": ["By r²SCAN+rVV10 at 250 °C its product mostly falls back, so its rate rests on the assumed further step, and would be higher if that is quicker."]}}, "other_reactions": [{"equation": "OH* + aniline → NHPh* + H₂O", "r²SCAN+rVV10": {"reaction_energy_with_the_by_product_in_the_gas_eV": 0.24}}]}}, "inhibitor_layers": {"Cu(111)": {"form": "a layer of C₆H₆N from aniline, held by N–Cu bonds (aniline → C₆H₆N* + ½ H₂)", "height_Å": 6.4, "bonds_to_the_face": {"N–Cu": {"for_each_molecule": 2.0, "mean_Å": 2.04}}, "share_of_the_face_hidden_from_above": 1.0, "widest_opening_from_above_Å": 0.1, "widest_opening_with_one_missing_Å": 1.8, "energy_of_adding_the_first_eV": {"r²SCAN+rVV10": -0.46, "rev-vdW-DF2": -0.1, "optB88-vdW": -0.18, "spread": "0.36 eV (78%)"}, "notes_on_the_results": {"doubts": ["At 200 °C, with the inhibitor at 100 Pa and what it gives off at 0.1 Pa, this layer's free energy is about 1.2 eV a cell above that of the clean face, by r²SCAN+rVV10 and a lone molecule's thermal terms. So it would fill only with more of the inhibitor, or less of that gas."]}}, "SiOCH": {"form": "a layer of C₆H₆N and H from aniline, held by N–Si bonds, in which each molecule has opened one of the face's own bonds (aniline → C₆H₆N* + H*)", "doubts": ["Some of these results are doubtful; see the notes after them."], "height_Å": 5.3, "bonds_to_the_face": {"N–Si": {"for_each_molecule": 1.0, "mean_Å": 1.73}}, "hydrogen_bonds": {"the face's O–H to its N": {"for_each_molecule": 0.2, "mean_Å": 1.81}}, "share_of_the_face_hidden_from_above": 0.88, "widest_opening_from_above_Å": 2.2, "widest_opening_with_one_missing_Å": 3.1, "face's_protons_left_in_the_cell": {"O–H": 8}, "energy_of_adding_the_first_eV": {"r²SCAN+rVV10": -0.95, "rev-vdW-DF2": -0.88, "optB88-vdW": -1.04, "HSE06-D3(BJ)": -1.04, "ωB97M-V": -0.98, "spread": "0.16 eV (17%)"}, "notes_on_the_results": {"doubts": ["By r²SCAN+rVV10 this form wouldn't be taken up in 100 s at 100 Pa and then stay for a second, between 100 and 300 °C, so the layer may not form.", "Its first molecule's energy is -0.95 eV in r²SCAN+rVV10, where the separate calculation of its reactions on the clean face gave -0.54, at another site or in another pose or cell.", "The layer with a hole lies 0.5 eV above the best packing of as many molecules, and one of its face's atoms is 3.3 Å from its place on the clean face. So the hole may be more reactive than a site that was never filled."]}}}, "precursor_on_a_full_layer": {"Cu(111)": {"note": "These take the layer as given, though r²SCAN+rVV10 doesn't show it to stay at 350 °C.", "not_searched": ["The clean face's reaction Ir(MeCp)(chd) → Ir(MeCp)* + chd* wasn't searched here."], "whole_molecule": {"shortest_distances_Å": {"its H to an inhibitor's H": 2.19}, "height_of_its_Ir_above_the_undisturbed_layer's_highest_heavy_atom_Å": 3.9, "bader_charge_of_the_bound_molecule_e": 0.0, "binding_energy_eV": {"r²SCAN+rVV10": -0.51, "rev-vdW-DF2": -0.45, "optB88-vdW": -0.65, "spread": "0.20 eV (39%)"}, "vibrations": "estimated", "desorption": {"log10_rate_constant_per_second": {"r²SCAN+rVV10": ["at once", "at once", "at once"], "rev-vdW-DF2": ["at once", "at once", "at once"], "optB88-vdW": [11.8, "at once", "at once"]}}}}, "SiOCH": "It wasn't calculated, since this layer isn't shown to stay at any of these temperatures, by any of the methods."}, "precursor_on_a_layer_with_one_molecule_missing": {"Cu(111)": {"note": "These take the layer as given, though r²SCAN+rVV10 doesn't show it to stay at 350 °C.", "not_searched": ["The clean face's reaction Ir(MeCp)(chd) → Ir(MeCp)* + chd* wasn't searched here."], "whole_molecule": {"shortest_distances_Å": {"its Ir to an inhibitor's H": 2.92}, "height_of_its_Ir_above_the_undisturbed_layer's_highest_heavy_atom_Å": 3.2, "bader_charge_of_the_bound_molecule_e": 0.01, "binding_energy_eV": {"r²SCAN+rVV10": -0.63, "rev-vdW-DF2": -0.56, "optB88-vdW": -0.79, "spread": "0.23 eV (37%)"}, "vibrations": "estimated", "desorption": {"log10_rate_constant_per_second": {"r²SCAN+rVV10": [12.1, "at once", "at once"], "rev-vdW-DF2": ["at once", "at once", "at once"], "optB88-vdW": [10.2, 11.7, 12.8]}}}, "other_reactions": [{"equation": "Ir(MeCp)(chd) → C₁₂H₁₄Ir* + H*, by C–H scission", "r²SCAN+rVV10": {"reaction_energy_eV": 1.66}}]}, "SiOCH": "It wasn't calculated, since this layer isn't shown to stay at any of these temperatures, by any of the methods."}, "comparison": {"about": "These are calculated steps on ideal slabs, and no forecast of whether or where a film grows, even where the methods agree. A rule that we built on such steps called 22 of 50 published cases of selective deposition rightly (44%), where always saying “no selectivity” gets 25. What follows comes from the same states as the rates above. The precursor's uptake is how often an empty site gains it for at least a second. Where the bound molecule stays that long, every collision is assumed to count, less any that a calculated saddle before that state turns back. Otherwise it's the collisions times the chance of its likeliest reaction that leaves its central atom there. It has a range where a product can fall back or carry that atom off, or where the whole molecule, if it ignored its neighbours, would fill most sites but leaves within a second, as the further step that uses that state up takes a second or no time. Where r²SCAN+rVV10 has a by-product leave within that second, its calculated exit is the further step, and gives no range. By our own criterion the inhibitor stays where a lone molecule takes the layer's form within 100 s at 100 Pa, and then can't return to the gas within a second. A form that loses an H to a metal, or an acidic one to a bare metallic nitride's N or a metal's adsorbed O (whose hop to the metal is assumed), stays instead unless it's over 0.2 eV uphill in free energy, with that H adsorbed or gone as H₂ at 0.1 Pa, and always where we lack the H's energy. The layer is then taken to be complete, unless heat removes one of its molecules, or takes one over the top of a scission on a metal (other than a β hydrogen's), within a second, which may only thin it, and the precursor then has no rate. Nor has it where a form that wouldn't last crosses such a top, or loses one of two fragments other than H, sooner than it returns to the gas. Otherwise, where no form stays the surface is taken to be clean, though a few molecules may still break there, and where only another form does, whose layer wasn't calculated, the precursor has no rate. A layer is full by our own cut-off on what a further molecule gains, and a missing molecule's site is as it was before the inhibitor came. Further bonds, cross-links and reactions of a molecule's leftover ligands are left out, and only a few sorts of loss were searched. A form that has given off a by-product is assumed not to return, though on a hydroxylated oxide it might, by taking a neighbouring OH's proton.", "the_inhibitor's_fate": {"Cu(111)": {"note": "These leave out its decomposition, which has no calculated rate.", "r²SCAN+rVV10": ["stays but may not fill its layer", "stays only if its by-product can't return", "doesn't stay"], "rev-vdW-DF2": ["doesn't stay", "doesn't stay", "doesn't stay"], "optB88-vdW": ["doesn't stay", "doesn't stay", "doesn't stay"]}, "SiOCH": {"r²SCAN+rVV10": ["doesn't stay by the paths that were found", "doesn't stay by the paths that were found", "doesn't stay"], "rev-vdW-DF2": ["doesn't stay by the paths that were found", "doesn't stay by the paths that were found", "doesn't stay"], "optB88-vdW": ["doesn't stay by the paths that were found", "doesn't stay by the paths that were found", "doesn't stay"], "HSE06-D3(BJ)": ["doesn't stay by the paths that were found", "doesn't stay by the paths that were found", "doesn't stay"], "ωB97M-V": ["doesn't stay by the paths that were found", "doesn't stay by the paths that were found", "doesn't stay"]}}, "log10_of_the_precursor's_uptake_on_Cu(111)_over_that_on_SiOCH": {"without the inhibitor": {"r²SCAN+rVV10": [10.3, 8.8, 6.6], "rev-vdW-DF2": [7.4, 4.4, 3.5], "optB88-vdW": [5.9, 3.9, "1.7 to 3.5"], "spread": [4.4, 4.9, 4.9]}}, "at_250_C": {"the inhibitor": "By r²SCAN+rVV10, on Cu(111) the inhibitor stays only if its by-product can't return, and on SiOCH it doesn't stay by the paths that were found. On Cu(111) the layer's form lasts only if the H that it loses is carried off. On Cu(111) the full layer's free energy is about 1.7 eV a cell above that of the clean face, with its by-product at 0.1 Pa, so it may not fill. On Cu(111) no rate is given for the layer's loss by heat or H₂. By rev-vdW-DF2 and optB88-vdW, on Cu(111) it doesn't stay.", "without the inhibitor": "By r²SCAN+rVV10, on Cu(111) the precursor is taken up by reacting (Ir(MeCp)(chd) → Ir(chd)* + MeCp*), at about 10^0 s⁻¹. On SiOCH the precursor is taken up by reacting (O–H* + Ir(MeCp)(chd) → O–Ir(chd)* + MeCpH), at about 10^-9 s⁻¹. On SiOCH that reaction may have an easier way than the one that is given, so the rate may be too low. Its calculated uptake is at least tenfold faster on Cu(111) by all 3 methods. It's under 10^-4 s⁻¹ on both by rev-vdW-DF2."}}, "run_times": {"about": "Measured hours of all the calculations that this pair draws on, most of which other records share. A card is a GPU.", "programs": ["dft", "dft", "PET-MAD-S 1.6.0", "dft-python", "simple-dftd3 1.7"], "r²SCAN+rVV10": {"core_hours": 2030.28}, "rev-vdW-DF2": {"core_hours": 239.74}, "optB88-vdW": {"core_hours": 229.34}, "HSE06-D3(BJ)": {"core_hours": 17.05, "card_hours": 0.08}, "ωB97M-V": {"core_hours": 54.68, "card_hours": 0.16}, "searches, and other runs": {"core_hours": 997.62, "card_hours": 0.29}}}